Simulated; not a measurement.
{"formula": "Zr2TiN2", "space_group": "C2/m", "property": "Bader charges", "method": {"name": "r²SCAN, with Bader's analysis of the density", "program": "our DFT code", "known_error": "In our tests on over 100 crystals, our DFT code's and VASP's mean charges of an element differed by 0.01 e in the median, and by about 0.3 e at most, in perchlorates, where our DFT code's match a calculation with all the electrons."}, "notes": ["Sites are numbered by element in the order of the structure's list, and are given only where an element's atoms differ by 0.05 e or more.", "A Bader charge is not an oxidation state: in a salt it's usually smaller, and in an alloy it also counts how the atoms share the space.", "Our own script averages the atoms' charges, and gives any maximum of the density on a bond between two like atoms of a non-metal or metalloid to those atoms.", "Electrons between the atoms, as in an electride, count as an atom's unless the density has a maximum there."], "structure": {"cell": {"a": 10.166, "b": 4.685, "c": 6.212, "beta": 114.15}, "sites": [["Zr", "4i", 0.0176, 0, 0.2626], ["Zr", "4i", 0.3267, 0, 0.8972], ["Ti", "4i", 0.3529, 0, 0.3955], ["N", "4i", 0.172, 0, 0.0894], ["N", "4i", 0.4938, 0, 0.7423]], "relaxed_in": "r²SCAN", "starting_structure": "a calculated one from the Alexandria database"}, "values": {"mean_charges_e": {"Zr": 1.55, "Ti": 0.83, "N": -1.96}, "charges_of_unlike_sites_e": {"Zr1": 1.39, "Zr2": 1.7}, "mean_basin_volumes_Å3": {"Zr": 14.2, "Ti": 14.2, "N": 12.4}}, "ground_state": {"method": "r²SCAN", "program": "our DFT code", "energy_above_hull_meV_per_atom": 9, "magnetic_order": "none"}, "run_times": {"this_property": ["Our DFT code, r²SCAN single point with Bader charges (10 atoms, 768 k-points): 14 s on 16 vCPUs (AMD EPYC)."]}}